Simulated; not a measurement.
{"material": "amorphous Ni₄₀Pd₄₀P₂₀", "nominal_atomic_percent": {"Ni": 40.0, "P": 20.0, "Pd": 40.0}, "how_its_cells_were_made": "The learned potential PET-MAD-S 1.6 cooled 6 melts of about 100 atoms (starting temperature 1600 to 1800 K) at 17 to 19 K/ps, with its pressure corrected to DFT's, to 45% of their starting temperature, and then to 300 K in a few ps. VASP, in r²SCAN at one k-point, without spin, then relaxed each glass's atoms and volume at 0 K. So fast a quench leaves more disorder than a real glass has, and the composition may really crystallise or unmix.", "cell": "Number 2 of 6. One cell's values scatter about the glass's.", "atoms_in_the_cell": {"Ni": 40, "P": 20, "Pd": 40}, "structure": {"method": "A learned potential's quench, relaxed in r²SCAN by VASP.", "cubic_cell_side_angstrom": 10.86, "positions_angstrom": {"Ni": [[3.28, 9.29, 0.39], [3.11, 2.38, 9.31], [6.04, 9.48, 2.32], [2.65, 7.13, 1.58], [10.02, 5.38, 7.25], [0.51, 10.26, 3.72], [1.65, 1.61, 4.73], [3.65, 8.08, 6.78], [1.21, 5.24, 0.84], [7.23, 2.97, 9.48], [3.95, 1.84, 6.5], [3.16, 4.05, 7.22], [8.89, 3.04, 1.97], [8.89, 5.05, 9.52], [3.73, 5.01, 1.42], [5.24, 3.51, 8.19], [7.87, 6.39, 7.65], [9.24, 2.61, 10.56], [6.78, 5.45, 3.6], [7.35, 1.23, 5.37], [2.28, 1.29, 0.73], [7.79, 0.49, 10.68], [0.72, 2.0, 9.87], [5.1, 7.57, 0.9], [0.99, 3.72, 6.15], [9.82, 1.27, 3.33], [4.03, 7.71, 9.31], [4.55, 6.57, 3.16], [0.03, 3.32, 3.81], [10.23, 8.06, 3.7], [1.0, 8.59, 6.34], [9.02, 9.61, 2.29], [0.54, 2.99, 1.35], [8.38, 5.83, 5.31], [0.38, 5.04, 9.46], [3.61, 10.12, 8.27], [5.66, 10.54, 6.52], [6.48, 7.81, 6.38], [7.46, 4.58, 0.62], [5.37, 5.73, 10.3]], "P": [[5.79, 5.56, 1.64], [5.38, 8.81, 7.94], [6.67, 10.24, 4.43], [7.13, 2.33, 0.75], [9.8, 0.74, 9.52], [1.06, 1.29, 2.67], [3.58, 0.32, 10.18], [2.97, 3.39, 5.11], [6.06, 1.98, 6.87], [0.68, 6.87, 2.48], [2.07, 8.49, 8.22], [6.8, 5.03, 8.91], [5.61, 6.31, 5.14], [9.82, 4.2, 5.47], [0.63, 10.71, 5.8], [9.91, 4.52, 0.59], [3.96, 8.62, 2.4], [2.57, 3.45, 0.47], [1.42, 3.53, 8.34], [7.58, 9.23, 0.74]], "Pd": [[5.33, 3.84, 5.29], [9.57, 5.44, 2.92], [10.42, 0.57, 0.99], [5.0, 1.02, 4.18], [10.01, 3.03, 8.18], [8.11, 3.32, 4.26], [1.6, 7.42, 10.16], [10.05, 6.86, 0.56], [9.5, 9.36, 10.33], [1.33, 10.23, 9.69], [3.03, 5.06, 9.61], [10.24, 10.18, 7.68], [7.61, 8.07, 4.14], [10.14, 7.39, 8.68], [1.66, 6.27, 7.53], [4.98, 3.23, 10.82], [7.47, 0.83, 2.61], [2.94, 10.39, 5.7], [5.03, 5.96, 7.59], [7.51, 7.3, 10.0], [7.58, 7.09, 1.75], [0.76, 9.0, 1.48], [5.07, 0.76, 1.1], [3.17, 2.66, 2.83], [9.05, 10.22, 4.89], [4.85, 8.76, 4.57], [2.14, 8.09, 4.02], [0.33, 6.2, 5.13], [9.96, 1.72, 5.84], [5.75, 9.5, 10.21], [7.67, 9.22, 8.09], [1.9, 5.01, 3.29], [7.67, 3.78, 6.95], [3.33, 5.9, 5.36], [5.91, 3.26, 2.54], [1.59, 1.24, 7.47], [5.48, 1.03, 8.96], [9.36, 7.94, 6.23], [2.97, 10.63, 2.8], [8.07, 1.03, 7.9]]}}, "density": {"method": "The volume that VASP's r²SCAN gave after the learned potential's quench.", "known_error": "Against 31 measured amorphous metals it was 3% high on average, and its root-mean-square error in a change was 9%.", "g_per_cm3": 9.37}, "resistivity": {"method": "Calculated by the Kubo–Greenwood formula, in r²SCAN without spin, by our plane-wave PAW DFT code, at 500 eV on a shifted 3×3×3 mesh. The formula's delta function is broadened to a half-width of 0.1 eV at 1/e of its height. The conductivity is averaged over the axes. The structure is VASP's relaxed one, with no thermal motion, so the temperature enters only by the Fermi function. Spin–orbit coupling, localisation beyond the cell, and a real sample's impurities, voids and surfaces are left out.", "known_error": "It narrowly missed our bar on 93 measured amorphous metals with under 40% of Mn, Fe and Co. It was about 10% low on average, and the root-mean-square error of the logarithm was 26% (32% among films), against 53% for one constant. By a split made afterwards, the 71 that are based on transition metals give 21% against 28%, with 83% of clearly different pairs in the right order, where our bar is 85%. All ten that measure over 300 µΩ cm came out at 0.4 to 0.7 of that. Only one of the 93 held nitrogen, and none was a boride or phosphide of an early transition metal.", "at_300_k_microohm_cm": 124.0, "at_other_broadenings_microohm_cm": {"0.05 eV": 125.0, "0.2 eV": 125.0, "0.4 eV": 138.0}, "notes_on_the_results": {"cautions": ["Among the checked alloys that were calculated at 100 to 200 µΩ cm, one constant did as well as this method (22%), so a small difference from another such alloy may not be real."]}}, "density_of_states": {"method": "Our sums over the same levels, in r²SCAN without spin, by our plane-wave PAW DFT code, each broadened by exp(−x²/s²) with s = 0.15 eV, and counting both spins.", "known_error": "It wasn't checked against measurements. A measured Sommerfeld coefficient is larger than the bare one, by the electrons' coupling to vibrations and spins.", "at_the_fermi_level_per_ev_and_atom": 0.61}, "run_times": ["r²SCAN ground state and Kubo–Greenwood sums in our DFT code (100 atoms): 234 s on 16 vCPUs (AMD EPYC)."]}